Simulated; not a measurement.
{"material": "amorphous Si₅₆Ge₂₄Al₂₀ oxide", "nominal_atomic_percent": {"Al": 6.9, "Ge": 8.28, "O": 65.52, "Si": 19.31}, "how_its_cells_were_made": "The learned potential PET-MAD-S 1.6 cooled 6 melts of about 100 atoms (starting temperature 3800 to 4400 K) at 84 to 97 K/ps, with its pressure corrected to DFT's, to 45% of their starting temperature, and then to 300 K in a few ps. VASP, in r²SCAN+rVV10 without spin, then relaxed each glass's atoms and volume at 0 K. Springs kept the hot anions from pairing. So fast a quench leaves more disorder than a real glass has, and the composition may really crystallise or unmix.", "cells": 6, "density": {"method": "The volume that VASP's r²SCAN+rVV10 gave after the learned potential's quench.", "known_error": "It was 4% from the measured density (root mean square) in 45 oxide glasses and dense films.", "g_per_cm3": 2.68}, "thermal_conductivity": {"method": "Calculated by the harmonic theory of Allen and Feldman, in r²SCAN+rVV10 without spin, by our plane-wave PAW DFT code. That relaxed each cell's atoms again at its volume, to 0.003 eV/Å, and found its force constants by perturbation theory, at 500 eV and Γ. They were interpolated to 4×4×4 wavevectors, with the long-ranged forces of the Born charges. Those forces are left out in cell 1, where the filled and empty levels at that k-point, which may be a defect's, lie within 0.5 eV, and the levels there are smeared by 0.05 eV. A mode's diffusivity sums its couplings to the others by the heat flux, and we gave that sum's delta function a Gaussian's standard deviation of 1.4 meV, which is four spacings of the lower half of the modes. The modes have Bose–Einstein statistics, and the structure is frozen at every temperature. Anharmonicity, the long free paths of sound waves, any electrons' heat and a film's interfaces are left out.", "known_error": "It usually reads low, and it failed its check on films. For about 55 bulk oxide glasses at room temperature, it gave a median 0.8 of the measured value, and 0.65 to 1.1 for eight in ten. About a quarter of those were measured as diffusivities, which we multiplied by our own heat capacities. For 19 oxide and nitride films the median was 0.8 too, but that range was 0.5 to 1.6, and it predicted the changes between one laboratory's films no better than assuming none. In–Zn and In–Ga–Zn oxides read 0.45 to 0.75, and no oxide of Hf or Zr could be checked. Other temperatures are nearly unchecked, and the cold values can be much lower still, as Si₃N₄'s was at 100 K.", "numerical_tests": "In tests on three to fourteen oxide cells each, other k-points, a higher cutoff or HSE06 moved the value at 300 K by under 2%. Twice the atoms moved Al₂O₃'s by 2%, and SiO₂'s by −1 ± 8%. VASP's force constants, with our own sum, agreed within 3% in two cells.", "at_300_k_w_per_m_k": 0.726, "its_standard_error_over_the_cells": 0.01, "by_cell_at_300_k_w_per_m_k": {"1": 0.697, "2": 0.697, "3": 0.761, "4": 0.729, "5": 0.743, "6": 0.728}, "thermal_diffusivity_at_300_k_mm2_per_s": 0.409, "by_temperature_w_per_m_k": {"100 K": 0.401, "150 K": 0.534, "200 K": 0.621, "250 K": 0.681, "300 K": 0.726, "400 K": 0.786, "500 K": 0.824, "600 K": 0.848}}, "minimum_thermal_conductivity": {"method": "Cahill and Pohl's formula, for comparison, with the speeds of sound from Voigt's averages of VASP's r²SCAN+rVV10 elastic constants. For those a learned potential proposed how the ions follow a strain.", "known_error": "For about 75 oxides and nitrides, the value at 300 K was a median 1.0 times the measured one, and 0.7 to 1.6 for eight in ten. Such cells' Young's moduli average about a fifth under the measured ones, so the speeds are probably a tenth low.", "longitudinal_and_transverse_speeds_km_per_s": [5.01, 2.96], "at_300_k_w_per_m_k": 0.91, "at_high_temperature_w_per_m_k": 1.0}, "thermodynamics": {"method": "Our harmonic sums over the same r²SCAN+rVV10 modes of our DFT code, at constant volume.", "known_error": "They weren't checked against measurements. They leave out anharmonicity, expansion, the glass transition and the configurational entropy.", "heat_capacity_j_per_g_k": {"100 K": 0.252, "150 K": 0.386, "200 K": 0.496, "250 K": 0.587, "300 K": 0.662, "400 K": 0.774, "500 K": 0.848, "600 K": 0.898}, "vibrational_entropy_at_300_k_j_per_k_and_mole_of_atoms": 15.7, "zero_point_energy_mev_per_atom": 95.3}, "vibrations": {"method": "Our sums over the same harmonic r²SCAN+rVV10 modes and Allen–Feldman diffusivities of our DFT code, with the cells pooled. A participation ratio is 1 where all atoms share a mode's energy equally.", "known_error": "They weren't checked against measurements. In four cells of various glasses, VASP's wavenumbers agreed within about 5 cm⁻¹ (root mean square). So small a cell describes the lowest band poorly, and overstates a localised mode's participation ratio.", "columns": ["per cent of the modes", "their mean diffusivity in mm²/s", "per cent of the conductivity at 300 K", "their mean participation ratio at Γ", "per cent of the infrared intensity at Γ, by the Born charges of cells 2, 3, 4, 5 and 6"], "by_wavenumber_per_cm": {"0 to 100": [7.1, 0.799, 21.9, 0.44, 0.1], "100 to 200": [13.1, 0.632, 30.7, 0.47, 0.8], "200 to 300": [13.8, 0.44, 20.9, 0.45, 3.3], "300 to 400": [13.2, 0.306, 12.5, 0.43, 5.8], "400 to 500": [9.5, 0.221, 5.6, 0.38, 7.3], "500 to 600": [7.2, 0.176, 2.8, 0.28, 5.8], "600 to 700": [6.7, 0.171, 2.1, 0.25, 5.8], "700 to 800": [6.2, 0.138, 1.2, 0.21, 6.6], "800 to 900": [5.0, 0.089, 0.5, 0.12, 9.6], "900 to 1000": [5.1, 0.094, 0.4, 0.1, 18.3], "1000 to 1100": [7.1, 0.16, 0.7, 0.15, 22.7], "1100 to 1200": [5.2, 0.212, 0.5, 0.13, 12.1], "1200 to 1300": [0.8, 0.181, 0.1, 0.06, 1.6], "1300 to 1400": [0.1, 0.027, 0.0, 0.02, 0.2]}}, "dielectric_response": {"method": "Perturbation theory in r²SCAN+rVV10 by our DFT code, on a shifted 2×2×2 mesh, with the ions' part from the harmonic modes at Γ. One soft mode can dominate that part in a cell, so these are medians over cells 2, 3, 4, 5 and 6.", "known_error": "These weren't themselves checked against measurements. In 356 oxide cells both constants were a median 2% above those of a method in VASP, whose static constant erred by about 25% against measured oxides. That one was 1.6 to 1.8 times too high for five of nine films with much La or Zr, and only 0.4 to 0.6 of the four highest measured constants, those of Nb₂O₅, SrTa₂O₆, LaLuO₃ and a bismuth borate.", "electronic_dielectric_constant": 2.34, "static_dielectric_constant": 4.67, "mean_born_charges_e": {"Al": 2.61, "Ge": 3.21, "O": -1.63, "Si": 3.19}}, "run_times": ["r²SCAN+rVV10 relaxation, perturbation theory and Allen–Feldman sums in our DFT code (96 atoms): 373 s on 16 vCPUs (AMD EPYC).", "r²SCAN+rVV10 relaxation, perturbation theory with a field and Allen–Feldman sums in our DFT code, 5 runs (96 to 104 atoms): 471 to 537 s each on 16 vCPUs (AMD EPYC)."]}